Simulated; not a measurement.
{"guest": "Ti", "face": "CoSi₂(110)", "about": "Ti in place of Si, from the face inwards. That bears on whether it gathers at the face of a growing film of CoSi2, or is buried in it. The face was cut from the crystal with a = 5.35 Å, with Co and Si outermost.", "method": "Plane-wave PAW DFT in VASP 6.6.1, with its usual datasets at 450 eV. rev-vdW-DF2 made the structures, from the proposals of the learned potential PET-MAD. RPBE, BEEF-vdW and r²SCAN+rVV10 are single points on those, with all lengths scaled to each one's own lattice. The face is an ideal one, in a small cell with no other defect, and energies are electronic unless they say otherwise. The slab is Co24Si48, 9.5 Å thick with its lowest 24 atoms held, in a cell of 0.81 nm² by 23 Å. Its k-mesh is 2×2 shifted for structures and 4×4 shifted for energies, which are extrapolated from a Gaussian smearing of 0.2 eV, and have a dipole correction. The slab's runs have no spin, and each state was tested for a magnet from one start in rev-vdW-DF2. Against rev-vdW-DF2's, lengths are +0.7% in RPBE, +0.2% in BEEF-vdW, -0.7% in r²SCAN+rVV10. The guest is counted from solid Ti, and the atom that it replaces from solid Si, which needn't be in equilibrium with this compound.", "search": "One Si atom was replaced in each of 3 of its planes. At each site, PET-MAD relaxed 32 starts up to 1.5 Å off the site, and DFT the lowest one or two that stayed within 2.4 Å of it and left the other atoms on theirs. Any structure in which whole planes of the film had slid was set aside, even if lower, since these values are for the unfaulted film. The guest may be lower between the atoms, on top of the face, or where a neighbour has filled the site, none of which is sought here, and nor is any barrier.", "known_errors": ["Our check against measurements, mostly quoted ones, had only lone atoms in pure metals, with no halogen and only two on a lattice site. It added the interstitials' zero-point energies. For the deepest H's energy against the enthalpy of solution in the bulk, in 14 cases (H), rev-vdW-DF2 was off by a mean 0.11 eV (24% of their mean size), and by 21% in the changes between them, which met our mark. The first figure is 42% in RPBE, 52% in BEEF-vdW and 23% in r²SCAN+rVV10. For the face's state against the deepest, beside the enthalpy of segregation, in 15 cases (C, S, Si and H), rev-vdW-DF2 was off by a mean 0.29 eV (23% of their mean size), and by 56% in the changes between them, which missed our mark. The first figure is 25% in RPBE, 25% in BEEF-vdW and 30% in r²SCAN+rVV10. Those on a lattice site were off by 0.70 eV (50%) and 0.75 eV (79%), against measurements that we had marked beforehand as weak.", "In random samples, the differences between a case's states and tops moved by a mean 0.01 eV (1% of their mean size) and at most 0.10 eV, in 174 cases, with two more k-points each way in rev-vdW-DF2. Lone atoms' formation energies then moved by a mean 0.01 eV (1% of their mean size) and at most 0.14 eV, in 171 cases. The Bader charges' grid wasn't tested.", "Our DFT code, a second code with its own datasets, differed on the energies between states and tops by a mean 0.02 eV (1% of their mean size) and at most 0.14 eV, in 122 cases, and in r²SCAN+rVV10 by a mean 0.02 eV (1% of their mean size) and at most 0.15 eV, in 122 cases. It didn't repeat the formation energies.", "On lattice sites, a larger slab moved those differences in rev-vdW-DF2 by a mean 0.11 eV (13% of their mean size) and at most 0.53 eV, in 18 cases, and the formation energies by a mean 0.09 eV (5% of their mean size) and at most 0.59 eV, in 20 cases.", "Between the atoms, a larger slab moved those differences in rev-vdW-DF2 by a mean 0.08 eV (4% of their mean size) and at most 0.37 eV, in 9 cases, and the formation energies by a mean 0.05 eV (4% of their mean size) and at most 0.20 eV, in 9 cases.", "With three times the starts, on the same potential, 1 of 119 states and 1 of 15 tops were new or over 0.05 eV lower."], "sites": [{"site_under_the_outermost_atoms_Å": 0.0, "the_guest_lies": "in the site", "formation_energy_eV": {"rev-vdW-DF2": 0.02, "RPBE": 0.04, "BEEF-vdW": 0.02, "r²SCAN+rVV10": 0.07, "range": "0.05 eV, of values near zero", "signs": "too near zero to tell"}, "energy_over_that_at_3.8_Å_eV": {"rev-vdW-DF2": 0.34, "RPBE": 0.31, "BEEF-vdW": 0.27, "r²SCAN+rVV10": 0.23, "range": "0.11 eV, 38% of their mean size", "signs": "agree"}, "in_rev-vdW-DF2": {"move_off_the_site_Å": 0.19, "height_over_the_clean_face's_outermost_atoms_Å": 0.15, "nearest_neighbours_Å": {"Co": [2.35, 2.42, 2.42], "Si": [2.66, 2.7, 2.76, 2.76]}, "bader_charge_e": 1.19, "largest_move_of_a_film_atom_Å": 0.1, "it_and_its_neighbours_Å": "Ti 0.00 0.00 0.15; Co -0.73 -1.03 -1.84; Co 2.41 0.03 -0.03; Co -0.78 2.28 -0.03; Si 1.53 2.17 -0.05; Si -1.56 -2.20 -0.01; Si 1.59 -1.04 -1.86; Si -1.51 1.15 -1.86"}}, {"site_under_the_outermost_atoms_Å": 1.9, "the_guest_lies": "in the site", "formation_energy_eV": {"rev-vdW-DF2": -0.39, "RPBE": -0.33, "BEEF-vdW": -0.33, "r²SCAN+rVV10": -0.27, "range": "0.12 eV, 36% of their mean size", "signs": "agree"}, "energy_over_that_at_3.8_Å_eV": {"rev-vdW-DF2": -0.07, "RPBE": -0.07, "BEEF-vdW": -0.08, "r²SCAN+rVV10": -0.11, "range": "0.04 eV, of values near zero", "signs": "agree"}, "in_rev-vdW-DF2": {"move_off_the_site_Å": 0.05, "height_over_the_clean_face's_outermost_atoms_Å": -1.82, "nearest_neighbours_Å": {"Co": [2.3, 2.37, 2.37, 2.42], "Si": [2.68, 2.69, 2.69, 2.72, 2.73, 2.73]}, "bader_charge_e": 1.25, "largest_move_of_a_film_atom_Å": 0.1, "it_and_its_neighbours_Å": "Ti 0.00 0.00 -1.82; Co -0.77 -1.08 0.06; Co -0.78 2.24 -1.93; Co 2.37 0.01 -1.93; Co -0.79 -1.12 -3.81; Si -1.54 -2.18 -1.85; Si 1.62 -1.08 0.04; Si -1.55 1.17 0.04; Si 1.57 2.22 -1.85; Si -1.54 1.09 -3.79; Si 1.54 -1.08 -3.79"}}, {"site_under_the_outermost_atoms_Å": 3.8, "the_guest_lies": "in the site", "formation_energy_eV": {"rev-vdW-DF2": -0.32, "RPBE": -0.26, "BEEF-vdW": -0.25, "r²SCAN+rVV10": -0.16, "range": "0.16 eV, 65% of their mean size", "signs": "agree"}, "in_rev-vdW-DF2": {"move_off_the_site_Å": 0.08, "height_over_the_clean_face's_outermost_atoms_Å": -3.72, "nearest_neighbours_Å": {"Co": [2.36, 2.36, 2.37, 2.38], "Si": [2.69, 2.7, 2.71, 2.71, 2.72, 2.72]}, "bader_charge_e": 1.25, "largest_move_of_a_film_atom_Å": 0.13, "it_and_its_neighbours_Å": "Ti 0.00 0.00 -3.72; Co -0.79 2.22 -3.76; Co 2.36 0.00 -3.75; Co -0.80 -1.13 -1.80; Co -0.79 -1.11 -5.68; Si -1.55 -2.20 -3.76; Si 1.56 2.20 -3.78; Si 1.58 -1.10 -1.82; Si -1.56 1.13 -1.82; Si -1.54 1.09 -5.68; Si 1.55 -1.09 -5.68"}}], "run_times": ["rev-vdW-DF2 single points on a crystal at several volumes in VASP, 3 runs (2 to 3 atoms): 390 to 539 s each on 16 vCPUs (AMD EPYC).", "RPBE single points on a crystal at several volumes in VASP, 3 runs (2 to 3 atoms): 23 to 63 s each on 16 vCPUs (AMD EPYC).", "BEEF-vdW single points on a crystal at several volumes in VASP, 3 runs (2 to 3 atoms): 395 to 542 s each on 16 vCPUs (AMD EPYC).", "r²SCAN+rVV10 single points on a crystal at several volumes in VASP, 3 runs (2 to 3 atoms): 148 to 367 s each on 16 vCPUs (AMD EPYC).", "a search with the learned potential PET-MAD, 4 runs (72 atoms): 59 to 105 s each on 16 vCPUs (AMD EPYC, Intel Xeon).", "rev-vdW-DF2 relaxation of a slab in VASP, with the learned potential PET-MAD choosing the steps, 6 runs (72 atoms): 403 to 577 s each on 16 vCPUs (AMD EPYC).", "rev-vdW-DF2 single point on a slab in VASP, with Bader's charges by critic2, 5 runs (72 atoms): 413 to 708 s each on 16 vCPUs (AMD EPYC, Intel Xeon).", "RPBE, BEEF-vdW and r²SCAN+rVV10 single points on a slab in VASP, 4 runs (72 atoms): 1,971 to 2,770 s each on 16 vCPUs (AMD EPYC, Intel Xeon).", "rev-vdW-DF2 test for spin in VASP, 4 runs (72 atoms): 846 to 1,099 s each on 16 vCPUs (AMD EPYC)."]}